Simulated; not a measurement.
{"formula": "SrCaHf2O6", "space_group": "Imm2", "property": "large polarons", "method": {"name": "r²SCAN, by Fröhlich's model and Feynman's solution of it, from the band masses, the Born charges and the vibrations at Γ", "program": "dft", "known_error": "In our tests on six simple semiconductors and halides, the electrons' coupling lay within 20% of the value that follows from measurements in five (listed by Devreese, arXiv:cond-mat/0004497) and was half of it in CuCl (whose measured phonon we took from memory), and holes, edges of d or f bands and compounds of Pb, Bi or Po weren't tested."}, "notes": ["Spin–orbit coupling is left out. Where an edge is made of the levels of Hf, other than s levels, it can change that carrier's mass severalfold, and the other values change with the mass.", "Masses are in electron masses, at the polar phonons' energy from each band edge, and α is the Fröhlich coupling. The model leaves out short-range forces, which can trap a carrier whatever its α.", "Here k is in the reciprocal vectors of the cell that is given.", "The remaining notes are on the crystal's structure and ground state.", "The gap in r²SCAN is typically 20 to 30% too narrow, by our tests."], "values": {"electron_frohlich_coupling": 3.02, "electron_polaron_binding_meV": 192, "electron_polaron_mass_m_e": 1.4, "hole_frohlich_coupling": 3.67, "hole_polaron_binding_meV": 237, "hole_polaron_mass_m_e": null, "mean_longitudinal_polar_phonon_meV": 60}, "structure": {"cell": {"a": 5.761, "b": 8.043, "c": 5.729}, "sites": [["Sr", "2a", 0, 0, 0], ["Ca", "2b", 0, 0.5, 0.0335], ["Hf", "4d", 0, 0.2501, 0.5109], ["O", "2a", 0, 0, 0.4262], ["O", "2b", 0, 0.5, 0.618], ["O", "8e", 0.2414, 0.303, 0.2502]], "relaxed_in": "r²SCAN", "starting_structure": "a calculated one, made by putting other elements into a structure from the Materials Project or the Crystallography Open Database and relaxing it with the learned potential PET-OMat"}, "ground_state": {"method": "r²SCAN", "program": "dft", "energy_above_hull_meV_per_atom": 20, "magnetic_order": "none"}, "notes_on_the_results": {"notes": ["ε∞ is 4.08 and ε₀ is too large to be sure of, and 1/ε∞ − 1/ε₀, as a mean over directions, is 0.224. The longitudinal polar modes that screen most lie between 29 and 90 meV. One mean stands for them only roughly.", "Electrons, at Γ: the conductivity mass is 0.69, and α uses ⟨√m⟩² = 0.74. Summed over the polar modes, α is 3.02, and with a mean phonon of 61 meV the length √(ħ/2mω) is 9.2 Å. The polaron is bound by 192 meV, and its mass is 1.4. With the band's anisotropy, the coupling adds to the polaron's mass, to first order, as α = 3.39 would in a round band. By direction and band, the masses run from about 0.48 to 1.9 or more, so one mass stands for them only roughly.", "Holes, at Γ: the conductivity mass is 1.3, and α uses ⟨√m⟩² = 1.1. Summed over the polar modes, α is 3.67, and with a mean phonon of 61 meV the length √(ħ/2mω) is 7.5 Å. The polaron is bound by 237 meV, and its mass is 3.5. With the band's anisotropy, the coupling adds to the polaron's mass, to first order, as α = 4.48 would in a round band. By direction and band, the masses run from about 0.49 to 4.3 or more, so one mass stands for them only roughly. The band is no ellipsoid, and by a rough estimate its warping could change the polaron's mass by over a fifth. So the polaron's mass counts as no value. Another valley at the zone-boundary point k = (0, 1, 0), 0.05 eV further from the gap, is left out. By another interpolation of the bands, summed over the whole zone with any other valleys, the conductivity mass is about 1.6 instead.", "Each band within 0.12 eV of an edge is calculated out to 0.4 Å⁻¹ from it, and interpolated smoothly between the calculated directions. The conductivity mass is from the carriers' mean squared speed in those bands, by Boltzmann's weights. Their kT is set to two fifths of the phonons' energy, so that a parabolic band's current would be carried at that energy.", "For the coupling and the range of masses, a band is taken as a parabola in each direction, which understates α and the polaron's mass where it flattens further out. Where it doesn't reach the phonons' energy, the parabola is fitted where it comes nearest to that, and is rough. In the coupling, a split-off band counts by its Boltzmann factor at 300 K, or is left out if it's over 0.04 eV away and flat in some direction. A polaron's mass is the conductivity mass times the factor that Feynman's whole solution gives for the ellipsoid that best fits its band."]}, "run_times": {"this_property": ["r²SCAN DFPT Γ-point phonons, permittivity and Born charges with their ground state (10 atoms, 4×4×4 k-mesh, further k-points of its own for the field's response): 30 s on 16 vCPUs (AMD EPYC).", "r²SCAN single point with band energies, 4 runs (10 atoms, 4×4×4 k-mesh): from 10 s (bands at 27 k-points) to 17 s (bands at 56 k-points) on 4 vCPUs (AMD EPYC), summing to 52 s.", "r²SCAN single point with band energies (10 atoms, 4×4×4 k-mesh, bands at 26 k-points): 13 s on 4 vCPUs (Intel Xeon).", "Together these used 12 vCPU-minutes."]}}